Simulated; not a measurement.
{"formula": "Pb3Zn3V2TeO14", "space_group": "P321", "property": "second-order optical susceptibility", "method": {"name": "r²SCAN perturbation theory to third order, for the electrons at low frequency with the ions held", "program": "The DFT code, with our own scripts for the figures over directions", "known_error": "In our tests on 17 crystals with gaps over 1.5 eV in r²SCAN, a main entry was typically 15% from the one measured with infrared light and at worst 3 times it, in NaNO₂, and small entries were far rougher."}, "notes": ["The response has local fields but no excitons, and keeps r²SCAN's own gap, which is about 3.7 eV on its k-mesh, though a mesh can miss the band edges.", "d is half of χ⁽²⁾, in Voigt's notation with x along a and z along c. Symmetry, and Kleinman's at low frequency, gives the entries that aren't listed, and all change sign in the inverted crystal.", "A powder's d is Kurtz and Perry's root mean square over orientations, which ignores phase matching. The largest d is a size, without its sign.", "Miller's ratio is the powder's d over the cube of the mean linear susceptibility.", "r²SCAN can make the gap of an oxide of Zn far too narrow and the electrons' response too large, as in our tests it made ZnO's d₃₃ three times what Zu et al. (arXiv:2304.14532) measured.", "The tests that give the known error had no compound of Pb.", "The values leave out spin–orbit coupling.", "The remaining notes are on the crystal's structure and ground state.", "In our tests on thirteen oxides of pentavalent V, the gap in r²SCAN was from 13% narrower than the measured one to 30% wider, and more often wider.", "With spin–orbit coupling a gap in r²SCAN is usually too narrow, so it needn't be nearer the real one than the gap without."], "structure": {"cell": {"a": 8.637, "c": 5.189}, "sites": [["Pb", "3e", 0.393, 0, 0], ["Zn", "3f", 0.7572, 0, 0.5], ["V", "2d", "1/3", "2/3", 0.5492], ["Te", "1a", 0, 0, 0], ["O", "2d", "1/3", "2/3", 0.2263], ["O", "6g", 0.0873, 0.2101, 0.2131], ["O", "6g", 0.1917, 0.7355, 0.6714]], "relaxed_in": "r²SCAN", "starting_structure": "a measured one from the Crystallography Open Database"}, "values": {"powder_d_pm_per_V": 4.0, "largest_d_with_pump_and_harmonic_polarised_alike_pm_per_V": 5.8, "light_polarised_for_that_d": "along a", "d_pm_per_V": {"d11": -5.8}, "refractive_indices_for_light_polarised": {"across c": 2.05, "along c": 2.035}, "miller_ratio_pm_per_V": 0.124}, "measured": ["Measured on Pb3Zn3TeO6(VO4)2 (cheremnykhite): refractive index 1.997 (at 589 nm, greatest principal value).", "Measured on Pb3Zn3TeO6(VO4)2 (cheremnykhite): refractive index 1.986 (at 589 nm, least principal value)."], "ground_state": {"method": "r²SCAN", "program": "dft", "energy_above_hull_meV_per_atom": 0, "magnetic_order": "none"}, "run_times": {"this_property": ["r²SCAN DFPT Raman tensors and χ⁽²⁾ with their ground state (23 atoms, 12 k-points, 36-point k-mesh for the density and further k-points of its own for the field's response): 87 s on 16 vCPUs (AMD EPYC)."]}}